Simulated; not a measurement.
{"stack_from_the_bottom_up": "NiAl(110) | one sheet of 2H-TaS2 | NiAl(110)", "subject": "The electrical resistance and the adhesion of a thin crystalline layer between two conductors, as at the floor of a via in a chip's wiring.", "series": ["Conductors on both sides of one sheet of 2H-TaS2 (what changes is the conductor, and with it the match of the lattices)", "Liners between two crystals of NiAl(110) (what changes is the liner, which is one sheet, a film of about 1 nm, or a few such films)"], "method": {"structure": "Plane-wave PAW r²SCAN+rVV10 in our DFT code, at 0 K, with a smooth cutoff centred on 480 eV and no spin–orbit coupling. The slab has 95 atoms and 47 Å², with vacuum beyond it and a dipole correction. Its crystals share one plane lattice, at which each bulk was relaxed along the normal. Each lead's outer planes keep that bulk's spacing, and the upper ones move as one block. The rest was relaxed with 16 k-points in the plane and 0.2 eV of Gaussian smearing, without spin.", "search": "The learned potentials PET-MAD-XS and PET-MAD proposed forms, in 360 relaxations and short anneals. Those varied each crystal's translation and twin, and the number of each lead's atoms at its face (by whole formula units), which come from or go to its bulk. 2 of 2 independent searches ended within 0.01 J/m² of PET-MAD's lowest. r²SCAN+rVV10 relaxed 6 forms, and the lowest that kept both leads' crystals whole is given. The faces, their terminations and orientation, and the repeat were chosen, and not searched. The interfaces were kept sharp, so mixing and reaction weren't tried.", "resistance": "Landauer transmission at zero bias between two semi-infinite perfect crystals, from plane-wave PAW DFT in our DFT code, in r²SCAN, PBEsol and LAK (the meta-GGA of Lebeda, Aschebrock and Kümmel), all on one structure. The junction's potential comes from a slab of 175 atoms, with about 15 Å or more of each crystal, k-points that span 38 Å or more, a Gaussian smearing of 0.1 eV and no search for lower electronic states. Each crystal's potential comes from a bulk run of its own. The plane waves fade out smoothly around 480 eV in r²SCAN, 360 eV in PBEsol and 570 eV in LAK. The conductance per area, G, is averaged over the electrons' energies at 300 K, with the atoms at rest, and is summed over 110 inequivalent k-points in r²SCAN, on a fixed mesh of 18×12. With G₁ and G₂ the perfect crystals' ballistic conductances, the specific resistance is 1/G − (1/G₁ + 1/G₂)/2, a formula that takes the arriving electrons' directions to be randomised. 1 fΩ m² is 10⁻¹⁵ Ω m².", "adhesion": "The work of adhesion parts two materials. A bare lead is left with a perfect, pure face, for which any atoms come from or go to its bulk, and a film stays on its other side. The stack has the same layers from both ends, so only its upper side was parted. Each half keeps the stack's plane lattice, and was shaken and relaxed by r²SCAN+rVV10, with no search for reconstructions. The energies are single points with 38 k-points and 0.15 eV of smearing, extrapolated to none, each with a search for lower electronic states, which tries other magnetic orders in r²SCAN+rVV10 only. rev-vdW-DF2 and vdW-DF-cx use r²SCAN+rVV10's structures, scaled evenly to their own mean volume of the two leads."}, "checks_and_errors": {"resistance": "This method missed its lab check. On sharp joins of 27 pairs of elemental metals, the main method differed from the resistances measured in cold, mostly sputtered multilayers by a factor of 1.8 on average, with 16 too high, and several off by over threefold. A magnet counted by a quarter of the sum of its two spins' resistances. Without the 4 pairs that mix most in those samples the mean factor was 1.6. Where two pairs' measurements differ by over 75%, it ordered them rightly 83% of the time. Through a layer of h-BN it was many orders of magnitude under the one measurement, whose transferred sheet may not have been in clean contact. We found no usable measurement for a conducting liner, a residue or a compound's join. As a second code, SIESTA with TBtrans repeated 88 of our smaller junctions in PBEsol, on the same structures and by the same formula. Of those, 53 had a liner or residue, and 81 were drawn at random. It gave no result on 2 more. It hadn't finished 2 more. Our DFT code's whole resistance differed from SIESTA's by a median 1.9%, and by at most 17%.", "adhesion": "Works of adhesion missed our lab check, on 12 similar pairs, nearly all with Cu. Clean cells at 0 K differed from the measurements, most of which were made hot, by 99% of their size on average (10 too high).", "our_tests_of_these_stacks": "In 12 stacks, longer leads with refined k-points moved the resistance by under 4%, but by 9% through graphene. In eight, denser k-points moved the work by under 1%. Relaxing 4 Å more of each lead moved the work by up to 3%, and the resistance by up to 4% in six joins and by 5, 9 and 21% through three crystalline films. In 11 such stacks drawn at random, a search of twice the effort from another seed found a form over 0.01 J/m² lower once, by 0.08 J/m². The match matters more: Mo(001) | TiN(001) | Mo(001) had about three times the resistance and twice the adhesion with Mo[100] along TiN[110], atom for atom, as with their cube axes aligned, at 8:9 cells. ", "limits": "The film has no vacancies or grain boundaries, and its atoms are at rest, so it lacks a real film's own resistivity, and its resistance needn't rise with its thickness. A real liner is often amorphous, off its formula or oxidised. A small repeat has no widely spaced misfit dislocations, and fixes the crystals' orientation and strain."}, "layers_in_r²SCAN+rVV10": {"lower NiAl": {"crystal": "CsCl type", "surface_cells": 4, "principal_strains_in_the_plane_percent": [1.4, 0.4], "strain_along_the_normal_percent": -0.4}, "2H-TaS2": {"crystal": "2H", "surface_cells": 5, "principal_strains_in_the_plane_percent": [-0.4, -1.4], "height_from_its_lowest_atom_to_its_highest_A": 3.2, "mean_and_largest_distance_of_an_atom_from_its_crystal's_site_A": [0.07, 0.1], "least_angle_between_its_closest_rows_and_those_of_the_crystal_below_deg": 25}, "upper NiAl": {"crystal": "CsCl type", "surface_cells": 4, "principal_strains_in_the_plane_percent": [1.4, 0.4], "strain_along_the_normal_percent": -0.4, "least_angle_between_its_closest_rows_and_those_of_the_crystal_below_deg": 25}, "atoms_added_to_the_lower_and_the_upper_lead's_perfect_face": [0, 0]}, "resistance": {"by_method": {"r²SCAN": {"specific_resistance_fOhm_m2": 10.8, "conductance_per_fOhm_m2": 0.08473, "perfect_crystal's_ballistic_conductance_per_fOhm_m2": 1.02, "percent_of_channels_reflected": 91.7, "change_in_the_resistance_on_every_other_k_point_percent": -2.4}, "PBEsol": {"specific_resistance_fOhm_m2": 9.14, "conductance_per_fOhm_m2": 0.09893, "perfect_crystal's_ballistic_conductance_per_fOhm_m2": 1.03, "percent_of_channels_reflected": 90.4, "change_in_the_resistance_on_every_other_k_point_percent": -3.9}, "LAK": {"specific_resistance_fOhm_m2": 11.6, "conductance_per_fOhm_m2": 0.07917, "perfect_crystal's_ballistic_conductance_per_fOhm_m2": 1.02, "percent_of_channels_reflected": 92.2, "change_in_the_resistance_on_every_other_k_point_percent": -5.6}}, "range_across_methods_as_percent_of_their_mean": 23.9, "what_it_adds_to_a_via_of_10_by_10_nm_in_r²SCAN_ohm": 108}, "adhesion": {"2H-TaS2 | upper NiAl": {"work_of_adhesion_J_m2": {"r²SCAN+rVV10": 1.36, "rev-vdW-DF2": 1.23, "vdW-DF-cx": 1.39}, "work_functions_of_the_parted_faces_in_r²SCAN+rVV10_eV": {"lower half": 5.79, "upper half": 4.9}}}, "other_low_forms": [{"r²SCAN+rVV10_energy_over_the_given_form_J_m2": 0.019, "r²SCAN_specific_resistance_fOhm_m2": 10.5}], "with_copper_for_comparison": {"Cu(111) | one sheet of 2H-TaS2 | Cu(111)": {"specific_resistance_fOhm_m2": {"r²SCAN": 7.7, "PBEsol": 6.05, "LAK": 9.06}, "work_of_adhesion_J_m2": {"r²SCAN+rVV10": 1.54, "rev-vdW-DF2": 1.23, "vdW-DF-cx": 1.44}}}, "bonds_and_charges_in_r²SCAN+rVV10": {"lower NiAl | 2H-TaS2": {"spacing_of_the_two_first_layers_A": 2.27, "their_ranges_of_heights_A": [0.21, 0.07], "pairs_of_the_two_materials": {"Al-S": {"shortest_A": 2.51, "within_2.71_A": {"per_nm2": 4.3, "mean_A": 2.52}}, "Al-Ta": {"shortest_A": 3.81}, "Ni-S": {"shortest_A": 2.23, "within_2.82_A": {"per_nm2": 6.4, "mean_A": 2.29}}}, "atoms_at_the_interface": {"lower NiAl": {"Al": {"atoms": 4, "mean_bader_charge_e": 1.75}, "Ni": {"atoms": 4, "mean_bader_charge_e": -1.49}}, "2H-TaS2": {"S": {"atoms": 5, "mean_bader_charge_e": -1.12}}}}, "2H-TaS2 | upper NiAl": {"spacing_of_the_two_first_layers_A": 2.27, "their_ranges_of_heights_A": [0.07, 0.21], "pairs_of_the_two_materials": {"S-Al": {"shortest_A": 2.51, "within_2.71_A": {"per_nm2": 4.3, "mean_A": 2.52}}, "S-Ni": {"shortest_A": 2.23, "within_2.82_A": {"per_nm2": 6.4, "mean_A": 2.29}}, "Ta-Al": {"shortest_A": 3.8}}, "atoms_at_the_interface": {"2H-TaS2": {"S": {"atoms": 5, "mean_bader_charge_e": -1.12}}, "upper NiAl": {"Ni": {"atoms": 4, "mean_bader_charge_e": -1.49}, "Al": {"atoms": 4, "mean_bader_charge_e": 1.75}}}}, "the leads' deeper relaxed planes": {"lower NiAl": {"Al": {"atoms": 8, "mean_bader_charge_e": 1.94}, "Ni": {"atoms": 8, "mean_bader_charge_e": -1.86}}, "upper NiAl": {"Ni": {"atoms": 8, "mean_bader_charge_e": -1.86}, "Al": {"atoms": 8, "mean_bader_charge_e": 1.94}}}, "net_bader_charge_e_per_nm2": {"lower NiAl": 3.4, "2H-TaS2": -6.9, "upper NiAl": 3.4}}, "structure": {"about": "The relaxed slab. Its first 16 atoms and its next 16 are perfect crystal, which the lower and the upper lead continue.", "cell_A": [[5.7363, 0.0, 0.0], [-2.8681, 8.1963, 0.0], [0.0, 0.0, 37.0]], "atoms_A": [["Al", 4.302, 2.049, 8.513], ["Al", -1.434, 6.147, 8.513], ["Al", 1.434, 2.049, 8.513], ["Al", 1.434, 6.147, 8.513], ["Ni", 2.868, 0.0, 8.513], ["Ni", 2.868, 4.098, 8.513], ["Ni", 0.0, 0.0, 8.513], ["Ni", 0.0, 4.098, 8.513], ["Al", 4.302, 0.0, 6.5], ["Al", -1.434, 4.098, 6.5], ["Al", 1.434, 0.0, 6.5], ["Al", 1.434, 4.098, 6.5], ["Ni", 0.0, 6.147, 6.5], ["Ni", 2.868, 2.049, 6.5], ["Ni", 2.868, 6.147, 6.5], ["Ni", 0.0, 2.049, 6.5], ["Ni", 2.87, 5.848, 28.204], ["Ni", 0.002, 1.75, 28.204], ["Ni", 0.002, 5.848, 28.204], ["Ni", 2.87, 1.75, 28.204], ["Al", -1.432, 7.897, 28.204], ["Al", 1.436, 3.799, 28.204], ["Al", 1.436, 7.897, 28.204], ["Al", 4.304, 3.799, 28.204], ["Ni", 2.87, 7.897, 30.216], ["Ni", 0.002, 3.799, 30.216], ["Ni", 0.002, 7.897, 30.216], ["Ni", 2.87, 3.799, 30.216], ["Al", 1.436, 1.75, 30.216], ["Al", 1.436, 5.848, 30.216], ["Al", 4.304, 1.75, 30.216], ["Al", -1.432, 5.848, 30.216], ["Al", 1.402, -0.007, 14.512], ["Al", 1.392, 4.098, 14.514], ["Al", 4.351, 0.025, 14.534], ["Al", -1.377, 4.068, 14.546], ["Ni", 2.851, 6.012, 14.546], ["Ni", 0.048, 2.036, 14.332], ["Ni", -0.01, 6.277, 14.536], ["Ni", 2.809, 2.057, 14.537], ["Al", -1.438, 6.14, 12.564], ["Al", 1.454, 2.048, 12.48], ["Al", 1.431, 6.148, 12.561], ["Al", 4.282, 2.047, 12.524], ["Ni", 2.869, 4.095, 12.562], ["Ni", -2.869, 8.187, 12.512], ["Ni", -0.004, 4.103, 12.509], ["Ni", 2.868, -0.002, 12.555], ["Al", 4.293, 4.104, 10.523], ["Al", 1.442, -0.005, 10.522], ["Al", 1.443, 4.103, 10.523], ["Al", 4.295, -0.005, 10.522], ["Ni", 2.877, 2.048, 10.507], ["Ni", 2.868, 6.167, 10.539], ["Ni", -0.007, 2.051, 10.499], ["Ni", -0.001, 6.129, 10.538], ["S", 2.614, 5.451, 16.766], ["S", -0.28, 6.928, 16.757], ["S", 5.379, 0.492, 16.788], ["S", 2.615, 2.097, 16.757], ["S", -0.382, 3.734, 16.831], ["Ta", 1.603, 3.757, 18.298], ["Ta", -1.257, 5.402, 18.422], ["Ta", 1.6, 7.018, 18.359], ["Ta", 1.61, 0.439, 18.295], ["Ta", 4.472, 2.086, 18.419], ["S", 2.511, 5.348, 19.93], ["S", -0.281, 7.11, 19.96], ["S", 5.482, 0.391, 19.951], ["S", 2.486, 2.107, 19.885], ["S", -0.253, 3.745, 19.96], ["Ni", -0.009, 7.767, 22.183], ["Ni", 2.918, 3.812, 22.384], ["Ni", 2.853, 8.03, 22.17], ["Ni", -0.059, 3.789, 22.179], ["Al", 4.262, 1.749, 22.203], ["Al", -1.464, 5.855, 22.204], ["Al", 1.492, 1.779, 22.17], ["Al", 1.483, 5.822, 22.183], ["Ni", 2.866, 1.745, 24.206], ["Ni", 2.867, 5.858, 24.204], ["Ni", 0.002, 1.751, 24.155], ["Ni", 0.002, 5.848, 24.161], ["Al", 4.323, 3.8, 24.237], ["Al", -1.436, 7.903, 24.154], ["Al", 1.416, 3.799, 24.192], ["Al", 1.433, 7.895, 24.156], ["Ni", 2.863, 3.796, 26.217], ["Ni", 2.87, 7.877, 26.177], ["Ni", 0.011, 3.799, 26.21], ["Ni", 0.001, 7.914, 26.18], ["Al", -1.425, 5.852, 26.195], ["Al", 1.427, 1.744, 26.194], ["Al", 1.429, 5.853, 26.194], ["Al", 4.313, 1.744, 26.193]]}, "run_times": ["r²SCAN+rVV10 relaxation of a bulk crystal, in our DFT code (2 atoms): 10 s on 8 vCPUs (AMD EPYC).", "r²SCAN+rVV10 relaxation of a bulk crystal, in our DFT code (6 atoms): 22 s on 16 vCPUs (AMD EPYC).", "r²SCAN+rVV10 relaxation of the bulk crystals on their common plane lattice, in our DFT code (6 atoms): 81 s on 16 vCPUs (AMD EPYC).", "search for the stack's forms with the learned potentials PET-MAD-XS and PET-MAD, 2 runs (95 atoms): 431 to 527 s each on 16 vCPUs (AMD EPYC, Intel Xeon).", "r²SCAN+rVV10 relaxation of the stack, in our DFT code, 6 runs (91 to 95 atoms): 22 to 42 s each on one H200.", "r²SCAN+rVV10 single point of a strained bulk crystal, in our DFT code (2 atoms): 55 s on 16 vCPUs (AMD EPYC).", "r²SCAN+rVV10 single point, in our DFT code, 4 runs (40 to 95 atoms): 28 to 59 s each on one H200.", "r²SCAN+rVV10 relaxation of one of the parted halves, in our DFT code, 2 runs (40 to 55 atoms): 12 s each on one H200.", "rev-vdW-DF2 relaxation of a bulk crystal, in our DFT code (2 atoms): 13 s on 16 vCPUs (AMD EPYC).", "rev-vdW-DF2 single point, in our DFT code, 3 runs (40 to 95 atoms): 15 to 29 s each on one H200.", "vdW-DF-cx relaxation of a bulk crystal, in our DFT code (2 atoms): 12 s on 16 vCPUs (AMD EPYC).", "vdW-DF-cx single point, in our DFT code, 3 runs (40 to 95 atoms): 22 to 32 s each on one H200.", "r²SCAN transmission in our DFT code, 2 runs (175 atoms): 57 to 66 s each on one H200.", "PBEsol transmission in our DFT code (175 atoms): 49 s on one H200.", "LAK transmission in our DFT code (175 atoms): 109 s on one H200."]}